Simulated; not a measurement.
{"formula": "BaSr2MgSi2O8", "space_group": "P-3m1", "property": "electronic permittivity and Born charges", "method": {"name": "HSE06 perturbation theory, with the ions held, on the structure from r²SCAN", "program": "dft", "known_error": "In our tests of HSE06 on 19 crystals without moments, the electronic permittivity was typically 2% from the measured one, and at worst 35% too low."}, "notes": ["The indices and the reflectance, at normal incidence, hold well below the gap and above the vibrations, and the polarisability is by Clausius and Mossotti's relation. A single permittivity is a mean over directions, and the single index and the reflectance follow from the mean electronic permittivity. The principal indices are listed lowest first, and the birefringence is their spread.", "Tensors have x along a and y in the plane of a and b, and a Born tensor is that of the atom at its site's listed position, with a row for each direction of the field. An element's sites are numbered in the structure's order.", "The structure's stability wasn't tested in HSE06.", "The remaining notes are on the crystal's structure and ground state.", "The gap in r²SCAN is typically 20 to 30% too narrow, by our tests."], "structure": {"cell": {"a": 5.495, "c": 7.02}, "sites": [["Ba", "1a", 0, 0, 0], ["Sr", "2d", "1/3", "2/3", 0.3381], ["Mg", "1b", 0, 0, 0.5], ["Si", "2d", "1/3", "2/3", 0.7706], ["O", "2d", "1/3", "2/3", 0.9988], ["O", "6i", 0.1751, 0.8249, 0.6771]], "relaxed_in": "r²SCAN", "starting_structure": "a calculated one from the Materials Project"}, "values": {"electronic_permittivity": 3.06, "refractive_index": 1.75, "principal_refractive_indices": [1.738, 1.738, 1.774], "birefringence": 0.036, "reflectance_below_the_gap": 0.074, "electronic_polarisability_Å3_per_formula_unit": 17.9, "electronic_permittivity_tensor": [[3.02, 0, 0], [0, 3.02, 0], [0, 0, 3.15]], "born_charges_e": [{"site": "Ba", "mean": 2.71, "tensor": [[2.66, 0, 0], [0, 2.66, 0], [0, 0, 2.82]]}, {"site": "Sr", "mean": 2.55, "tensor": [[2.45, 0, 0], [0, 2.45, 0], [0, 0, 2.75]]}, {"site": "Mg", "mean": 2.23, "tensor": [[2.21, 0, 0], [0, 2.21, 0], [0, 0, 2.28]]}, {"site": "Si", "mean": 2.89, "tensor": [[2.81, 0, 0], [0, 2.81, 0], [0, 0, 3.06]]}, {"site": "O1", "mean": -1.93, "tensor": [[-1.56, 0, 0], [0, -1.56, 0], [0, 0, -2.68]]}, {"site": "O2", "mean": -2.0, "tensor": [[-2.21, 0.28, -0.18], [0.28, -1.89, 0.1], [-0.18, 0.1, -1.89]]}]}, "ground_state": {"method": "r²SCAN", "program": "dft", "energy_above_hull_meV_per_atom": 0, "magnetic_order": "none"}, "run_times": {"this_property": ["HSE06 single point (14 atoms, 18 k-points): 7 s on 16 vCPUs (AMD EPYC).", "HSE06 DFPT permittivity and Born charges with their ground state (14 atoms, 18 k-points, 32-point k-mesh for the field's response in a reduced basis, 18-point k-mesh for the exact exchange in that response): 19 min on 16 vCPUs (Intel Xeon).", "Together these used 5.2 vCPU-hours."]}}